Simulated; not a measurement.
{"material": "amorphous SiO₂/largely crystalline HfO₂ with an oxide layer of 50% Ga and 50% Li", "family": "dipole layers between amorphous silica and largely crystalline hafnia", "design": {"dopant": "Li", "codopant": "Ga", "share": 50}, "added_cations_1e14_per_cm2": {"Ga": 3.63, "Li": 3.63}, "method": "Learned potentials made this structure. NEP89 quenched the two films, and PET-MAD relaxed them, and then, with every mass set to 25 u, melted the middle of the stack at 5000 K, held it at 3200 K for 4.5 ps, cooled it to 1400 K in 9 ps and then to 100 K, and relaxed it. r²SCAN at 500 eV (PAW, Γ point, dipole correction) then relaxed it for up to 12 steps, towards 0.12 eV/Å. Atoms tagged 0 stayed where the potentials put them, and those tagged 2 moved as one body. The undoped stacks' and crystalline oxides' values were calculated beforehand in the DFT code, with the same PAW files. A threshold shift is the vacuum step of a blank, which is the same stack with a layer of HfO₂, less this stack's.", "check_against_measurements": "This method missed its check: for six elements, differences between mean shifts were 0.32 V off, where 0.25 was allowed and predicting no change gives 0.44. That supports a large change's direction, and not its size. The other quantities are unchecked. No measured shift was compared for Ga. No measured shift was compared for Li.", "limits": "There is no silicon channel, gate metal or fixed charge, and the layer was put at the interface by hand. The potentials have no explicit long-range electrostatics. PET-MAD's energies favour large dipoles more than r²SCAN's do, so it probably exaggerates differences between layers. The slab's free faces can set its gap. The melt's height is fixed by an assumed volume for each oxide, which the added thickness mostly repeats.", "note": "This is one small glass. Its step scatters from glass to glass by 0.6 to 1.2 V, depending on the layer, so only the mean of many is a prediction. A state's shares are as the DFT code divides it among the atoms, and another division would give other shares.", "zero_of_the_shifts": "The blank only adds HfO₂ to HfO₂, which should shift nothing, yet its vacuum step lies 0.26 ± 0.05 V from that of the stack with no layer, for an unknown cause. So the zero of these shifts is unsure by about that much, and those from the blank were mostly more negative than the measured ones.", "threshold_shift_of_all_cells_V": {"mean": -0.603, "standard_error": 0.082, "cells": 127, "mean_from_the_stack_with_no_layer": -0.336}, "r2SCAN": {"vacuum_step_hafnia_less_silica_eV": 1.214, "slab_gap_eV": 2.992, "highest_filled_state_shares": {"O": 0.95, "Si": 0.0, "Hf": 0.05, "Li": 0.0, "Ga": 0.0}, "lowest_empty_state_shares": {"O": 0.7, "Si": 0.27, "Hf": 0.0, "Li": 0.02, "Ga": 0.01}, "threshold_shift_V": -2.629, "largest_force_left_eV_per_angstrom": 0.091, "dopants": {"Ga": {"effective_coordination_number": 4.11, "oxygen_bond_angstrom": 1.863, "share_of_its_oxygens_on_Si": 0.33, "share_of_its_oxygens_on_Hf": 0.67}, "Li": {"effective_coordination_number": 3.55, "oxygen_bond_angstrom": 2.004, "share_of_its_oxygens_on_Si": 0.42, "share_of_its_oxygens_on_Hf": 0.58}}, "Si_O_Si_bridges": 44, "oxygens_on_one_Si": 8, "O_O_bonds": 0}, "structure_from_the_learned_potentials": {"cell_angstrom": [10.5, 10.5, 28.0], "elements": "O O O O O Si Si O Si Si Si O Si Si O O O Si O Si Si O O Si Si Si O O O O O Si O O O O O O O O Si O O O Si O O O O O O O O Si O O O Si Si O Si Si Si O Si O Si O O O O O Hf O O O Hf O Hf O O O O O O O Hf O O O Hf Hf O O O O Hf O O O O O O Hf Hf O Hf O Hf O O Hf O O Hf Hf O O Hf O Hf O Hf O Hf O Hf O O Hf O Hf O O Hf O O O O O O O Hf Hf Li Ga Li O O Li O Li O O O Ga Ga O Ga O", "tags": "1010110000001111001011010011000100110011101000010101110010110100101101102112222212121122122122212121111111122221112221122112111222121212212112111111111111111111", "positions_angstrom": [[9.966, 7.722, 11.018], [6.463, 9.793, 5.234], [9.843, 7.498, 13.753], [7.145, 3.904, 5.615], [7.272, 3.66, 11.547], [9.383, 0.796, 9.006], [5.062, 9.721, 6.073], [4.737, 3.018, 6.158], [2.286, 0.317, 6.152], [1.471, 7.931, 7.421], [6.609, 5.971, 8.508], [3.157, 4.156, 7.889], [2.227, 5.265, 11.838], [9.931, 6.763, 12.345], [1.239, 8.233, 9.066], [2.491, 3.824, 12.497], [5.326, 6.929, 8.133], [5.747, 4.28, 6.35], [3.47, 6.272, 12.171], [3.699, 2.698, 7.348], [0.463, 8.843, 10.397], [4.873, 3.078, 10.772], [3.79, 0.089, 5.516], [5.939, 2.839, 11.994], [8.681, 3.822, 6.183], [6.807, 9.943, 8.502], [9.993, 10.07, 9.852], [5.136, 7.158, 14.158], [4.597, 8.189, 5.963], [6.177, 4.528, 7.901], [0.676, 4.201, 8.527], [3.884, 1.998, 10.082], [8.748, 3.639, 7.803], [8.982, 10.395, 5.295], [0.762, 5.827, 12.279], [6.845, 5.819, 10.087], [1.889, 9.407, 6.864], [8.011, 6.479, 7.787], [9.766, 2.194, 9.724], [7.713, 0.827, 8.841], [2.141, 4.07, 9.162], [4.516, 2.015, 8.567], [5.329, 3.366, 13.356], [9.978, 0.842, 7.512], [9.97, 1.032, 5.896], [5.452, 10.163, 7.612], [8.366, 7.775, 5.472], [2.394, 2.598, 9.876], [2.732, 6.909, 7.169], [1.359, 9.333, 11.704], [0.962, 0.732, 5.288], [0.684, 2.348, 15.322], [2.815, 0.202, 13.648], [3.636, 6.848, 13.676], [9.45, 2.54, 5.536], [2.49, 1.681, 7.026], [5.346, 9.296, 12.34], [7.912, 9.303, 5.814], [5.548, 10.387, 11.233], [6.322, 9.59, 9.993], [9.066, 6.73, 6.527], [7.927, 5.05, 11.045], [4.341, 6.862, 6.824], [4.889, 5.607, 5.919], [1.842, 9.454, 13.302], [9.337, 5.275, 5.845], [9.758, 3.67, 9.063], [4.121, 0.516, 10.664], [0.046, 7.358, 6.857], [2.317, 5.237, 10.214], [9.214, 4.707, 10.138], [7.828, 9.237, 7.447], [9.595, 9.396, 21.226], [0.52, 7.374, 16.26], [7.801, 9.233, 14.396], [0.208, 0.647, 20.946], [6.926, 7.646, 22.316], [5.775, 2.396, 22.756], [4.336, 2.394, 21.236], [2.967, 9.388, 22.698], [9.52, 9.314, 19.128], [0.523, 5.897, 22.762], [8.585, 0.088, 16.601], [5.776, 5.9, 22.756], [3.536, 2.439, 15.204], [5.419, 9.709, 15.284], [6.927, 4.147, 22.322], [2.966, 5.891, 22.71], [4.064, 9.547, 19.149], [0.208, 4.145, 20.949], [9.592, 2.397, 21.228], [0.085, 7.685, 18.305], [2.93, 0.645, 20.751], [5.455, 4.144, 20.94], [2.967, 2.387, 22.715], [6.717, 1.929, 18.314], [9.594, 5.897, 21.224], [8.853, 3.569, 16.857], [0.523, 2.394, 22.765], [0.676, 9.794, 14.465], [3.749, 4.472, 17.069], [6.853, 9.412, 18.766], [3.091, 5.538, 14.578], [1.977, 0.952, 15.44], [7.753, 3.695, 18.488], [6.221, 1.719, 15.595], [1.975, 5.998, 16.333], [5.457, 7.643, 20.93], [4.338, 5.893, 21.235], [2.933, 7.632, 20.75], [8.214, 2.4, 22.694], [3.425, 7.738, 18.6], [0.907, 0.568, 17.167], [1.76, 6.321, 18.432], [1.675, 7.642, 22.335], [1.674, 4.142, 22.342], [8.183, 4.146, 20.737], [6.932, 5.548, 18.865], [2.594, 4.117, 18.716], [8.183, 0.651, 20.736], [6.924, 0.647, 22.319], [9.464, 6.249, 19.107], [8.091, 0.367, 18.613], [8.214, 9.397, 22.686], [0.091, 2.58, 17.245], [9.295, 2.27, 19.038], [7.52, 7.523, 18.643], [2.931, 4.134, 20.758], [0.524, 9.394, 22.763], [4.34, 9.393, 21.228], [4.117, 2.624, 18.966], [1.676, 0.642, 22.337], [8.744, 7.86, 17.043], [0.211, 7.647, 20.941], [4.89, 2.467, 17.027], [5.775, 9.396, 22.749], [8.215, 5.9, 22.688], [5.64, 7.351, 17.642], [8.185, 7.644, 20.734], [3.279, 7.435, 16.625], [3.486, 0.792, 16.984], [5.453, 0.646, 20.934], [9.571, 8.678, 15.313], [2.424, 0.407, 18.637], [6.474, 2.622, 8.863], [6.075, 8.712, 13.88], [4.914, 8.134, 16.133], [2.564, 8.064, 13.773], [1.146, 4.296, 17.157], [4.698, 0.875, 14.473], [1.545, 2.378, 18.804], [7.395, 3.26, 15.652], [6.31, 1.228, 11.85], [1.701, 8.967, 18.587], [8.51, 5.932, 12.241], [7.0, 0.074, 15.685], [3.583, 3.732, 13.947], [6.225, 4.065, 16.949], [5.36, 5.517, 17.756], [4.116, 5.804, 19.19]]}, "structure_after_r2SCAN": {"cell_angstrom": [10.5, 10.5, 28.0], "elements": "O O O O O Si Si O Si Si Si O Si Si O O O Si O Si Si O O Si Si Si O O O O O Si O O O O O O O O Si O O O Si O O O O O O O O Si O O O Si Si O Si Si Si O Si O Si O O O O O Hf O O O Hf O Hf O O O O O O O Hf O O O Hf Hf O O O O Hf O O O O O O Hf Hf O Hf O Hf O O Hf O O Hf Hf O O Hf O Hf O Hf O Hf O Hf O O Hf O Hf O O Hf O O O O O O O Hf Hf Li Ga Li O O Li O Li O O O Ga Ga O Ga O", "tags": "1010110000001111001011010011000100110011101000010101110010110100101101102112222212121122122122212121111111122221112221122112111222121212212112111111111111111111", "positions_angstrom": [[9.948, 7.704, 10.973], [6.463, 9.793, 5.234], [9.852, 7.552, 13.702], [7.145, 3.904, 5.615], [7.288, 3.638, 11.474], [9.372, 0.798, 9.008], [5.062, 9.721, 6.073], [4.737, 3.018, 6.158], [2.286, 0.317, 6.152], [1.471, 7.931, 7.421], [6.609, 5.971, 8.508], [3.157, 4.156, 7.889], [2.233, 5.3, 11.807], [9.931, 6.775, 12.331], [1.232, 8.239, 9.044], [2.53, 3.848, 12.422], [5.326, 6.929, 8.133], [5.747, 4.28, 6.35], [3.459, 6.334, 12.098], [3.699, 2.698, 7.348], [0.443, 8.832, 10.377], [4.897, 3.075, 10.734], [3.79, 0.089, 5.516], [5.947, 2.858, 11.98], [8.681, 3.822, 6.183], [6.807, 9.943, 8.502], [9.969, 10.054, 9.82], [5.139, 7.13, 14.09], [4.597, 8.189, 5.963], [6.177, 4.528, 7.901], [0.676, 4.201, 8.527], [3.878, 1.999, 10.082], [8.748, 3.639, 7.803], [8.982, 10.395, 5.295], [0.758, 5.833, 12.244], [6.853, 5.833, 10.083], [1.889, 9.407, 6.864], [8.011, 6.479, 7.787], [9.767, 2.197, 9.718], [7.708, 0.834, 8.824], [2.142, 4.075, 9.162], [4.516, 2.015, 8.567], [5.353, 3.472, 13.305], [9.978, 0.842, 7.512], [9.97, 1.032, 5.896], [5.452, 10.163, 7.612], [8.366, 7.775, 5.472], [2.392, 2.599, 9.86], [2.732, 6.909, 7.169], [1.352, 9.336, 11.648], [0.962, 0.732, 5.288], [0.637, 2.382, 15.201], [2.822, 0.238, 13.542], [3.629, 6.875, 13.619], [9.45, 2.54, 5.536], [2.49, 1.681, 7.026], [5.334, 9.28, 12.312], [7.912, 9.303, 5.814], [5.535, 10.39, 11.234], [6.323, 9.602, 9.988], [9.066, 6.73, 6.527], [7.936, 5.053, 11.039], [4.341, 6.862, 6.824], [4.889, 5.607, 5.919], [1.85, 9.484, 13.244], [9.337, 5.275, 5.845], [9.76, 3.673, 9.064], [4.116, 0.516, 10.646], [0.046, 7.358, 6.857], [2.314, 5.265, 10.176], [9.214, 4.726, 10.113], [7.828, 9.237, 7.447], [9.522, 9.404, 21.115], [0.484, 7.429, 16.188], [7.8, 9.244, 14.286], [0.135, 0.655, 20.836], [6.854, 7.654, 22.206], [5.702, 2.404, 22.645], [4.263, 2.403, 21.126], [2.894, 9.396, 22.588], [9.446, 9.318, 19.014], [0.45, 5.905, 22.651], [8.588, 0.094, 16.482], [5.703, 5.908, 22.645], [3.518, 2.445, 15.106], [5.425, 9.682, 15.226], [6.854, 4.155, 22.211], [2.893, 5.899, 22.599], [4.006, 9.565, 19.028], [0.136, 4.153, 20.839], [9.519, 2.405, 21.118], [0.032, 7.692, 18.237], [2.857, 0.653, 20.64], [5.383, 4.153, 20.83], [2.894, 2.395, 22.604], [6.654, 1.925, 18.191], [9.521, 5.905, 21.114], [8.778, 3.567, 16.742], [0.45, 2.402, 22.655], [0.68, 9.834, 14.381], [3.664, 4.512, 16.956], [6.796, 9.438, 18.617], [3.049, 5.564, 14.481], [1.923, 0.989, 15.34], [7.69, 3.705, 18.382], [6.181, 1.704, 15.485], [1.918, 6.02, 16.253], [5.384, 7.651, 20.82], [4.265, 5.901, 21.125], [2.86, 7.641, 20.64], [8.141, 2.408, 22.583], [3.378, 7.752, 18.502], [0.849, 0.584, 17.041], [1.714, 6.331, 18.327], [1.602, 7.65, 22.225], [1.601, 4.15, 22.231], [8.11, 4.154, 20.626], [6.883, 5.553, 18.736], [2.521, 4.127, 18.612], [8.11, 0.659, 20.626], [6.851, 0.655, 22.209], [9.403, 6.25, 18.997], [8.044, 0.376, 18.513], [8.141, 9.405, 22.576], [0.027, 2.603, 17.136], [9.229, 2.285, 18.924], [7.456, 7.541, 18.547], [2.858, 4.142, 20.647], [0.451, 9.402, 22.652], [4.267, 9.401, 21.117], [4.054, 2.631, 18.855], [1.603, 0.651, 22.227], [8.68, 7.874, 16.941], [0.138, 7.655, 20.831], [4.856, 2.444, 16.96], [5.703, 9.404, 22.639], [8.142, 5.908, 22.578], [5.575, 7.358, 17.56], [8.112, 7.652, 20.624], [3.218, 7.459, 16.517], [3.438, 0.789, 16.869], [5.381, 0.655, 20.824], [9.554, 8.74, 15.291], [2.367, 0.412, 18.531], [6.434, 2.672, 9.028], [6.086, 8.675, 13.842], [4.858, 8.153, 16.081], [2.574, 8.1, 13.715], [1.056, 4.321, 17.064], [4.626, 0.813, 14.481], [1.485, 2.382, 18.684], [7.311, 3.297, 15.546], [6.292, 1.239, 11.841], [1.645, 8.976, 18.484], [8.516, 5.925, 12.237], [7.0, 0.088, 15.571], [3.587, 3.771, 13.907], [6.146, 4.058, 16.846], [5.293, 5.518, 17.652], [4.061, 5.807, 19.081]]}, "run_times": ["melt and quench of 2 cells with the learned potential PET-MAD, 64 runs (160 atoms): 3,092 to 6,317 s each on 4 vCPUs (AMD EPYC, Intel Xeon).", "r²SCAN relaxation, 128 runs (160 atoms): 94 to 675 s each on 16 vCPUs (AMD EPYC, Intel Xeon).", "HSE06 single point, 4 runs (160 atoms): 408 to 799 s each on 16 vCPUs (AMD EPYC, Intel Xeon)."]}